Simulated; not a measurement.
{"formula": "CdAlRhS4", "space_group": "P4_122", "property": "refractive index and optical absorption", "method": {"name": "r²SCAN by independent particles, moved to HSE06's gap, without excitons, local fields, phonons or spin–orbit coupling", "program": "dft", "known_error": "In our tests on 54 crystals with direct gaps over 1.2 eV, it missed the refractive index measured below the gap by 3% on average, while Abbe numbers were about a quarter too high, and absorption near the edge was often only half the measured."}, "notes": ["If this gap lies between the filled and the empty d levels of Rh, excitations within that shell can absorb light far below it.", "The onsets share the error of HSE06's gap. In our tests on 13 compounds of Ru, Rh or Os without moments, to which it gave under 2.3 eV, HSE06's gap was always wider than the measured one, by 0.35 eV on average.", "Coordinates of k are in the reciprocal axes of the conventional cell.", "The remaining notes are on the crystal's structure and ground state.", "The gap in r²SCAN is typically 20 to 30% too narrow, by our tests."], "values": {"refractive_index_at_long_wavelengths": 2.73, "electronic_permittivity": 7.45, "refractive_index_at_589_nm": 2.96, "refractive_index_at_589_nm_by_polarisation": {"across c": 2.94, "along c": 3.0}, "birefringence_at_long_wavelengths": 0.034, "birefringence_at_589_nm": 0.054, "abbe_number": 8.5, "onset_of_direct_absorption_at_1_per_μm_eV": 2.98, "onset_above_band_gap_eV": 0.34, "onset_of_direct_absorption_at_10_per_μm_eV": 3.15, "direct_absorption_at_589_nm_per_μm": 0, "efficiency_of_an_ideal_solar_cell_0.5_μm_thick_by_direct_absorption_percent": 4.2}, "structure": {"cell": {"a": 7.233, "c": 10.233}, "sites": [["Cd", "4c", 0.2576, 0.2576, 0.375], ["Al", "4a", 0, 0.2456, 0], ["Rh", "4b", 0.5, 0.2472, 0], ["S", "8d", 0.0277, 0.2529, 0.7632], ["S", "8d", 0.2521, 0.4635, 0.9818]], "relaxed_in": "r²SCAN", "starting_structure": "a calculated one from the Open Quantum Materials Database"}, "ground_state": {"method": "r²SCAN", "program": "dft", "energy_above_hull_meV_per_atom": 0, "magnetic_order": "none"}, "notes_on_the_results": {"notes": ["Every transition is moved up by 0.94 eV, which makes the least direct gap 2.95 eV, as in HSE06. The band gap in HSE06 is 2.64 eV, and without phonons nothing is absorbed between the two.", "The transition across r²SCAN's least direct gap, at a point near k = (0.5, 0.5, 0.39), is weak: its Kane energy 2|p|²/m is 0.16 eV, as a mean over polarisations (0.24 across c and 0.00 along c). That is summed over the 2 transitions within about 0.03 eV of the lowest. The first transition at that point whose mean Kane energy is 1 eV or more lies 1.02 eV higher.", "Some polarisation reaches 1 per μm at 2.97 eV, and at 3.06 eV all of them do, a spread of 0.08 eV. By axis, it is first reached at 2.97 eV across c and 3.06 eV along c.", "Up to 10 eV, the mean ε₂, smoothed by 0.1 eV, has peaks of 9.9 at 3.8 eV, 8.5 at 4.9 eV and 7.3 at 6.2 eV.", "Sunlight (AM1.5G) offers 4.6 mA/cm² above the band gap of 2.64 eV, of which a film 500 nm thick on a mirror, with no reflection at its front, absorbs 2.0 by direct transitions. With only the radiative loss of a perfect absorber with that gap, a film's efficiency would be 4.2%. With so indirect a gap a real film also absorbs with a phonon's help, as silicon does, and could be far more efficient."]}, "run_times": {"this_property": ["HSE06 single point with band energies (28 atoms, 32 k-points, bands at 3 k-points): 47 s on 32 vCPUs (Intel Xeon).", "r²SCAN single point with independent-particle optics (28 atoms, 36 k-points, 18-point k-mesh for the optics, 252 bands, k·p interpolation between the k-points): 90 s on 4 vCPUs (Intel Xeon).", "r²SCAN single point with independent-particle optics (28 atoms, 36 k-points, 1 k-point for the optics, 64 empty bands): 50 s on 4 vCPUs (Intel Xeon).", "Together these used 34 vCPU-minutes."]}}